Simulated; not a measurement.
{"formula": "CrMnFeGe", "space_group": "F-43m", "property": "orbital make-up of the electronic states", "method": {"name": "r²SCAN, with Löwdin's projections of the states", "program": "our DFT code", "known_error": "In our tests on 61 crystals, our DFT code and VASP agreed within 0.05 eV on a centre and 1 point on a share nine times in ten, but another choice of orbitals often changes a share by 10 to 60% of itself, and typically moves a centre by 0.1 eV, or by 0.3 for an early metal's d and 0.7 for a metal's p."}, "notes": ["Our DFT code projects the states on free atoms' orbitals, made orthogonal by Löwdin's method, and our own script averages over energy, so counts and shares are approximate.", "A shell's centre is the mean energy of the middle 80% of its filled states, over all its element's atoms, and its marks are the means around their 10% and 90% points. Its count includes its share of the bonds, so a formally empty shell has one too.", "Energies are from the Fermi level, and states are counted down to −12 eV, or −17 for Cr 3d, Ge 4s and Ge 4p. A shell may have gaps between its marks, so its centre is a mean and needn't be a level. Weight in a distant band can pull a mark far out, and the centre too.", "Densities of states are of both spins, and are converged to about 5%, except beside narrow peaks and in dips. Those at the Fermi level are averaged over about 0.1 eV, so beside a steep edge they take in its tail.", "The rest of the states lies in shells that aren't named, such as most elements' outer s, or in no orbital, as between the atoms. Most metals' empty p shells aren't projected on, so their neighbours' counts and shares take in part of that weight.", "The remaining notes are on the crystal's structure and ground state.", "r²SCAN puts the magnetic metals Cr, Fe and Co too low in energy beside many of their compounds, so one that has been made can seem unstable, most of all where that element is among its competing phases.", "r²SCAN can give a metal moments that are too large, or that the real one lacks, and can choose the wrong order."], "structure": {"cell": {"a": 5.868}, "sites": [["Cr", "4a", 0, 0, 0], ["Mn", "4c", 0.25, 0.25, 0.25], ["Fe", "4b", 0.5, 0.5, 0.5], ["Ge", "4d", 0.75, 0.75, 0.75]], "relaxed_in": "r²SCAN", "starting_structure": "a calculated one from the Open Quantum Materials Database"}, "values": {"filled_shells": {"Cr 3d": {"electrons_per_atom": 5.2, "centre_eV": -2.48, "lower_mark_eV": -4.8, "upper_mark_eV": -0.9}, "Mn 3d": {"electrons_per_atom": 5.7, "centre_eV": -2.65, "lower_mark_eV": -4.5, "upper_mark_eV": -1.0}, "Fe 3d": {"electrons_per_atom": 7.0, "centre_eV": -1.62, "lower_mark_eV": -3.8, "upper_mark_eV": -0.4}, "Ge 4s": {"electrons_per_atom": 1.4, "centre_eV": -9.83, "lower_mark_eV": -11.0, "upper_mark_eV": -4.9}, "Ge 4p": {"electrons_per_atom": 3.3, "centre_eV": -4.2, "lower_mark_eV": -6.2, "upper_mark_eV": -1.4}}, "states_at_the_fermi_level_per_eV_per_atom": 0.62, "mean_states_per_eV_per_atom_in_ranges_from_the_fermi_level": {"−1.5 to 0 eV": 1.17, "−0.3 to 0 eV": 0.79, "0 to 0.3 eV": 0.41, "0 to 1.5 eV": 0.48}, "shares_at_the_fermi_level_percent": {"Fe 3d": 53, "Cr 3d": 21, "Mn 3d": 12, "Ge 4p": 6, "Ge 4s": 1, "the rest": 8}, "states_at_the_fermi_level_per_eV_per_atom_of_its_element": {"Cr 3d": 0.52, "Mn 3d": 0.3, "Fe 3d": 1.31, "Ge 4s": 0.017, "Ge 4p": 0.14}}, "ground_state": {"method": "r²SCAN", "program": "our DFT code", "energy_above_hull_meV_per_atom": 70, "magnetic_order": "ferrimagnetic"}, "notes_on_the_results": {"notes": ["Within 1.5 eV of the Fermi level the density of states, per eV and atom and averaged over about 0.1 eV, is highest (2.43) at −1.20 eV. It stays above half of that from −1.43 to −0.83 eV. Within 1.5 eV of the Fermi level it is lowest (0.11) at +0.80 eV."]}, "run_times": {"this_property": ["Our DFT code, r²SCAN single point with density of states (4 atoms, 11×11×11 k-mesh, 19×19×19 k-mesh for the density of states, spin-polarised): 52 s on 4 vCPUs (AMD EPYC)."]}}